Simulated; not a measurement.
{"formula": "Sm5Si3C", "space_group": "P6_3/mcm", "property": "core-level shift in X-ray photoemission", "of": {"line": "Si 2p", "reference": "silicon, in space group 227"}, "method": {"name": "r²SCAN without spin–orbit coupling, with a core electron lifted to the Fermi level on one atom in a supercell of 108 atoms, and the valence electrons relaxed (ΔSCF). Our own script subtracts the reference crystal's result", "program": "VASP 6.6.1, with our DFT code and pydefect 0.10.1 for a charged supercell's images", "known_error": "In our tests on 43 lines of metals it missed the measured shifts by 0.3 eV on average, and Pd's and Pt's in intermetallics were about 0.6 too high."}, "notes": ["The reference is counted from its valence band's top, so the shift is higher than it would be from its Fermi level, by up to its gap. The reference's hole is corrected for its periodic images, and that is subtracted with it.", "A positive shift is a higher binding energy than the reference's. The initial-state part is from the level's depth in the ground state, and the screening part is positive where the hole is screened less well than in the reference. Satellites, vibrations and surfaces are left out.", "The level's depth is from the crystal's own cell, and the screening part from two runs of the supercell with the same settings, with the hole and without. There the hole's atom is a species of its own, and the others may have softer PAW files.", "The reference was calculated at its measured structure.", "The remaining notes are on the crystal's structure and ground state.", "Sm is calculated as trivalent, with its 4f electrons held in the core, so their moment and levels are left out. Its PAW file is pslibrary's, regenerated with an added f projector that was set by agreement with VASP."], "structure": {"cell": {"a": 8.644, "c": 6.661}, "sites": [["Sm", "4d", "1/3", "2/3", 0], ["Sm", "6g", 0.2223, 0, 0.25], ["Si", "6g", 0.5883, 0, 0.25], ["C", "2b", 0, 0, 0]], "relaxed_in": "r²SCAN", "starting_structure": "a calculated one from the Materials Project"}, "values": {"binding_energy_from_the_fermi_level_eV": 97.36, "binding_energy_shift_eV": -1.43, "initial_state_part_eV": -0.79, "screening_part_eV": -0.64, "counted_from": "the Fermi level", "reference_counted_from": "the valence band's top"}, "ground_state": {"method": "r²SCAN", "program": "our DFT code", "energy_above_hull_meV_per_atom": 65, "magnetic_order_without_4f_moments": "none"}, "run_times": {"this_property": ["Our DFT code, r²SCAN DFPT permittivity and Born charges with their ground state (2 atoms, 9×9×9 k-mesh, further k-points of its own for the field's response): 3 s on 4 vCPUs (AMD EPYC).", "pydefect, image-charge correction: 2 s on 4 vCPUs (AMD EPYC).", "Its runs, timed or not, include those on its reference."]}}